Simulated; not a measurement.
{"material": "amorphous B₄₀Mo₃₁W₁₉Si₁₀", "nominal_atomic_percent": {"B": 40.0, "Mo": 31.0, "Si": 10.0, "W": 19.0}, "how_its_cells_were_made": "The learned potential PET-MAD-S 1.6 cooled 6 melts of about 100 atoms (starting temperature 4000 to 4500 K) at 110 to 120 K/ps, with its pressure corrected to DFT's, to 45% of their starting temperature, and then to 300 K in a few ps. VASP, in r²SCAN at one k-point, without spin, then relaxed each glass's atoms and volume at 0 K. So fast a quench leaves more disorder than a real glass has, and the composition may really crystallise or unmix.", "cells": 6, "density": {"method": "The volume that VASP's r²SCAN gave after the learned potential's quench.", "known_error": "Against 31 measured amorphous metals it was 3% high on average, and its root-mean-square error in a change was 9%.", "g_per_cm3": 10.1}, "resistivity": {"method": "Calculated by the Kubo–Greenwood formula, in r²SCAN without spin, by our plane-wave PAW DFT code, at 500 eV on a shifted 3×3×3 mesh. The formula's delta function is broadened to a half-width of 0.1 eV at 1/e of its height. The cells' conductivities are averaged over the axes and then over the cells. The structure is VASP's relaxed one, with no thermal motion, so the temperature enters only by the Fermi function. Spin–orbit coupling, localisation beyond the cell, and a real sample's impurities, voids and surfaces are left out.", "known_error": "It narrowly missed our bar on 93 measured amorphous metals with under 40% of Mn, Fe and Co. It was about 10% low on average, and the root-mean-square error of the logarithm was 26% (32% among films), against 53% for one constant. By a split made afterwards, the 71 that are based on transition metals give 21% against 28%, with 83% of clearly different pairs in the right order, where our bar is 85%. All ten that measure over 300 µΩ cm came out at 0.4 to 0.7 of that. Only one of the 93 held nitrogen, and none was a boride or phosphide of an early transition metal.", "numerical_tests": "In tests on other cells, a 4×4×4 mesh moved seven resistivities by −2 to +7%. In PBEsol, 200 atoms moved three glasses' by about 1%, and raised a better conductor's by 19%. Our own sum on VASP's matrix elements agreed within 3% in three cells, in r²SCAN and PBEsol.", "cautions": ["Some of these results are doubtful; see the notes after them."], "at_300_k_microohm_cm": 179.0, "its_standard_error_over_the_cells": 5.0, "by_cell_microohm_cm": {"1": 177.0, "2": 185.0, "3": 160.0, "4": 179.0, "5": 180.0, "6": 199.0}, "at_other_broadenings_microohm_cm": {"0.05 eV": 193.0, "0.2 eV": 173.0, "0.4 eV": 163.0}, "notes_on_the_results": {"cautions": ["In cells 1, 2, 3, 4, 5 and 6, the program found no broadening at which the conductivity is level at 300 K.", "Among the checked alloys that were calculated at 100 to 200 µΩ cm, one constant did as well as this method (22%), so a small difference from another such alloy may not be real."]}}, "thermal_conductivity": {"method": "The electrons' part is from the same Kubo–Greenwood sums, in r²SCAN without spin, by our plane-wave PAW DFT code. The vibrations' part is by the harmonic theory of Allen and Feldman, in r²SCAN without spin, by our plane-wave PAW DFT code. That relaxed the atoms of cells 1 and 2 again, and found the force constants by perturbation theory, at 500 eV and Γ with the levels smeared by 0.2 eV. They were interpolated to 4×4×4 wavevectors, and the theory's delta function was given a standard deviation of 0.84 to 0.85 meV. The structure is frozen at every temperature. Anharmonicity and the long free paths of sound waves are left out.", "known_error": "It failed our check on 17 totals from laboratories, with a root-mean-square error of the logarithm of 44%, against 42% for a guess from one resistivity for all. Without one paper's three Fe–Sn films, whose values are indirect, those are 27 and 39%. By a split made afterwards, the seven non-magnetic ones, all bulk glasses of Zr or Pd, give 9 and 15%, but are too few to judge by. The electrons' part has the resistivity's error. In five non-magnetic glasses the vibrations' part was 0.4 to 0.8 of what the measured total leaves after the Wiedemann–Franz law. Only room temperature was compared.", "total_at_300_k_w_per_m_k": 4.63, "electrons_part_at_300_k_w_per_m_k": 4.11, "their_lorenz_number_v2_per_k2": 2.46e-08, "vibrations_part_at_300_k_w_per_m_k": 0.52, "total_by_temperature_w_per_m_k": {"100 K": 1.74, "150 K": 2.5, "200 K": 3.21, "250 K": 3.92, "300 K": 4.63, "400 K": 6.07, "500 K": 7.53, "600 K": 9.0}}, "thermopower": {"method": "The same Kubo–Greenwood sums, in r²SCAN without spin, by our plane-wave PAW DFT code.", "known_error": "It isn't converged in the mesh or the broadening, and halving or doubling that flipped its sign in about a third of 270 alloys. In three papers' nine glasses, eight of them based on Ca or Ga, its sign was right, and its root-mean-square error was 4 µV/K, against 6 for guessing zero. It didn't follow their changes with composition.", "at_300_k_microvolt_per_k": -4.1, "its_standard_error_over_the_cells": 3.0, "at_other_broadenings_microvolt_per_k": {"0.05 eV": -3.9, "0.2 eV": -2.3}}, "density_of_states": {"method": "Our sums over the same levels, in r²SCAN without spin, by our plane-wave PAW DFT code, each broadened by exp(−x²/s²) with s = 0.15 eV, and counting both spins.", "known_error": "It wasn't checked against measurements. A measured Sommerfeld coefficient is larger than the bare one, by the electrons' coupling to vibrations and spins.", "at_the_fermi_level_per_ev_and_atom": 0.42, "bare_sommerfeld_coefficient_mj_per_k2_and_mole_of_atoms": 0.98, "by_depth_below_the_fermi_level_per_ev_and_atom": {"0.5 eV": 0.44, "1 eV": 0.47, "1.5 eV": 0.52, "2 eV": 0.59, "2.5 eV": 0.65, "3 eV": 0.69, "3.5 eV": 0.69, "4 eV": 0.67, "4.5 eV": 0.63, "5 eV": 0.53, "5.5 eV": 0.45, "6 eV": 0.35, "6.5 eV": 0.28, "7 eV": 0.24, "7.5 eV": 0.2, "8 eV": 0.18}}, "thermodynamics": {"method": "Our harmonic sums over the modes of cells 1 and 2, in r²SCAN without spin, by our plane-wave PAW DFT code, at constant volume and with no part for electrons or spins.", "known_error": "They weren't checked against measurements. They leave out anharmonicity, expansion, the glass transition and the configurational entropy.", "heat_capacity_j_per_g_k": {"100 K": 0.128, "150 K": 0.182, "200 K": 0.222, "250 K": 0.251, "300 K": 0.272, "400 K": 0.298, "500 K": 0.314, "600 K": 0.323}, "vibrational_entropy_at_300_k_j_per_k_and_mole_of_atoms": 21.7, "zero_point_energy_mev_per_atom": 63.0}, "run_times": ["r²SCAN ground state and Kubo–Greenwood sums in our DFT code, 6 runs (100 atoms): 99 to 126 s each on 16 vCPUs (AMD EPYC).", "r²SCAN relaxation, perturbation theory and Allen–Feldman sums in our DFT code, 2 runs (100 atoms): 365 to 370 s each on 16 vCPUs (AMD EPYC)."]}